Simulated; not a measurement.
{"title": "the dangling bond of (*Si)₃Si• taking F from CF₄, on Si(111), with one F on each top Si atom", "sort": "a dangling bond's halogenation", "process": "chemical etching, by neutral molecules or atoms in a vacuum, with no ions, light or solvent", "equation": "(*Si)₃Si• + CF₄(g) → (*Si)₃SiF + CF₃(g)", "notation": "A star marks an atom that is bound to the rest of the solid, a dot a dangling bond, and (g) one molecule or atom in the gas.", "surface": "Si(111), with one F on each top Si atom. On the reacting Si atom, F was taken off, which leaves a dangling bond.", "molecules": ["CF₄, carbon tetrafluoride"], "series": [{"series": "A dangling bond takes a halogen from a molecule (the surface: Si(111), with one F on each top Si atom; the site: 1; the atom's end groups: none; the atom's bonds to the solid: 3)", "what_changes": "the etchant", "here": "CF₄"}, {"series": "A dangling bond takes a halogen from a molecule (the etchant: CF₄; the atom's end groups: none; the atom's bonds to the solid: 3)", "what_changes": "the surface and its site", "here": "Si(111), with one F on each top Si atom; site 1; (*Si)₃Si"}], "method": {"slab": "The slab was cut from the bulk crystal, with 3 bilayers and an H-capped back. The lowest bilayer and its H are held. For this record DFT relaxed all but the 27 held atoms of the slab's 71 (Si₅₄H₉F₈), in a periodic cell of 11.53 by 11.53 Å at 120° (1.15 nm²) that is 27.5 Å high.", "dft": "Plane-wave PAW DFT, with a cutoff of 570 eV (around which the plane waves fade out), a 2×2 mesh of k-points shifted from Γ by 0.5 and 0.5 of a step, Gaussian smearing of 0.01 eV and a dipole correction. Each gas is one molecule in a box, at the same cutoff. Structures were converged on r²SCAN+rVV10's own forces, to 0.03 eV/Å unless a doubt says otherwise, by our optimiser, in which a learned potential only chooses the next point. Each energy is then a single point with a search for lower electronic states, magnetic ones included. The values in HSE06-D3(BJ), rev-vdW-DF2 and RPBE are such single points on r²SCAN+rVV10's structures, and not those methods' own minima or saddles. RPBE has no dispersion term, so can put a state that dispersion binds, as it does a large adsorbed molecule, far too high. The values on a finer k-mesh are single points on the same structures.", "search": "Paths were searched with the potential PET-MAD (PET-MAD-S 1.6, learned from r²SCAN without spin), with D3(BJ) added. From 1 choice of reacting atoms it relaxed 108 poses with the bonds half made, tried to climb from 14 of them to saddles, and drove the bonds from 10 other starts, and found 24 paths, repeats included. 2 of the lowest paths were then tried in DFT. The record gives one that runs downhill from the gas if there is one, and otherwise the lowest, preferring those without side reactions. Each saddle has a negative curvature in DFT, and was followed down on both sides. A lower path, or another reaction altogether, may exist. Any barrier between the gas and the path's start wasn't searched for in DFT. Beside those counts, a second search from 32 new starts, with another learned potential, offered DFT one further path. The lowest product was also sought by a second search, from new starts.", "clusters": "A value “on a cluster” is the slab's in HSE06-D3(BJ), plus the named method's less HSE06-D3(BJ)'s on CH9F4Si4, which is cut from each structure around the reacting atoms, with H on its 9 cut bonds. A gas is its own cluster. Those runs are the DFT code's, all-electron and scalar-relativistic, with the functionals in x2c-TZVPPall with added diffuse functions, and with no counterpoise correction. CCSD(T) is on restricted Hartree–Fock orbitals, with a frozen core and frozen natural orbitals, in x2c-TZVPPall, and MP2 adds the step to x2c-QZVPPall with diffuse functions, without extrapolating. Whatever the cluster leaves out, such as most of a molecule's binding by dispersion, stays the hybrid's. As a test of the cut, the change from r²SCAN+rVV10 to HSE06-D3(BJ) in the barrier differs by 0.04 eV between cluster and slab, or 3% of that value.", "zero_point_terms": "They are harmonic, from the vibrations of 9 atoms at and around the reacting bonds, with all the others held.", "warnings": "The optimiser's points go through the program's interface for dynamics, which can warn of a trajectory's energy whenever the search jumps to an unrelated structure. A real change of electronic state at a given structure shows against its single point, and is then listed as a doubt."}, "known_errors": ["For five abstractions of H from silanes and germane by H or Br atoms in the gas, whose measured activation energies are 0.03 to 0.22 eV, r²SCAN+rVV10 and HSE06-D3(BJ) gave no barrier, and CCSD(T) on r²SCAN+rVV10's paths was 67% too low, so all missed our mark.", "In a random 44 steps with a whole barrier, a harder search from another seed moved that by a mean 0.04 eV (3%), and lowered no highest saddle by over 0.05 eV, but in two it found only a barrier 0.3 or 0.5 eV (5 or 48%) higher. Of eight with a partial or stray path, it lowered one by 1.05 eV (75% of those barriers' mean). Of 11 with no barrier, it gave a saddle in one. ", "Energies are electronic ones, extrapolated to no smearing, with no zero-point, thermal or entropy terms and no spin–orbit coupling. They hold for this slab and coverage, and the slab's size wasn't varied for this case."], "doubts": ["Semilocal DFT spreads an unpaired electron too widely, which usually lowers a radical's barriers, and can remove them.", "The full, ordered layer is an idealised ending."], "reacting_bonds": {"mechanism_searched": "The reacting Si atom takes F from the molecule, whose rest leaves as a radical.", "site_and_mechanism": "directly", "bonds_to_form": ["Si46–F73"], "bonds_to_break": ["F73–C72"]}, "outcome": "One saddle was found on the path.", "values": [{"quantity": "barrier", "definition": "The energy of the saddle less that of the path's start.", "eV": {"r²SCAN+rVV10": 1.14, "CCSD(T) on a cluster": null, "HSE06-D3(BJ)": 1.41, "rev-vdW-DF2": 0.9, "RPBE": 0.97, "ωB97M-V on a cluster": 1.51, "r²SCAN+rVV10 on a finer k-mesh": 1.14}, "agreement": "The slab's 3 methods with dispersion span 0.51 eV, or 45% of r²SCAN+rVV10's value.", "zero_point_term_to_add_eV": {"r²SCAN+rVV10": -0.07}}, {"quantity": "saddle's energy from the gas", "definition": "The energy of the saddle less that of the reactants apart. It's negative where the saddle lies below the gas's level.", "eV": {"r²SCAN+rVV10": 0.96, "CCSD(T) on a cluster": null, "HSE06-D3(BJ)": 1.29, "rev-vdW-DF2": 0.77, "RPBE": 1.1, "ωB97M-V on a cluster": 1.4, "r²SCAN+rVV10 on a finer k-mesh": 0.96}, "agreement": "The slab's 3 methods with dispersion agree on the sign, and span 0.52 eV, or 54% of r²SCAN+rVV10's value. RPBE, without dispersion, has the same sign as r²SCAN+rVV10.", "zero_point_term_to_add_eV": {"r²SCAN+rVV10": -0.05}}, {"quantity": "reverse barrier", "definition": "The energy of the saddle less that of the path's end.", "eV": {"r²SCAN+rVV10": 1.35, "CCSD(T) on a cluster": null, "HSE06-D3(BJ)": 1.44, "rev-vdW-DF2": 1.07, "RPBE": 1.13, "ωB97M-V on a cluster": 1.61, "r²SCAN+rVV10 on a finer k-mesh": 1.35}, "agreement": "The slab's 3 methods with dispersion span 0.37 eV, or 27% of r²SCAN+rVV10's value.", "zero_point_term_to_add_eV": {"r²SCAN+rVV10": -0.02}}, {"quantity": "largest rise", "definition": "Each method's own largest rise from one state to a later one, between the reactants and the products, among the states that it calculated. In r²SCAN+rVV10 it's from the path's start to the saddle.", "eV": {"r²SCAN+rVV10": 1.14, "CCSD(T) on a cluster": null, "HSE06-D3(BJ)": 1.41, "rev-vdW-DF2": 0.9, "RPBE": 1.1, "ωB97M-V on a cluster": 1.51, "r²SCAN+rVV10 on a finer k-mesh": 1.14}, "agreement": "The slab's 3 methods with dispersion span 0.51 eV, or 45% of r²SCAN+rVV10's value.", "zero_point_term_to_add_eV": {"r²SCAN+rVV10": -0.07}}, {"quantity": "adsorption energy", "definition": "The energy of the path's start less that of the reactants apart. It's negative where the gas binds, before it reacts. Only places near the reacting sites were searched.", "eV": {"r²SCAN+rVV10": -0.18, "CCSD(T) on a cluster": -0.11, "HSE06-D3(BJ)": -0.12, "rev-vdW-DF2": -0.13, "RPBE": 0.13, "ωB97M-V on a cluster": -0.11, "r²SCAN+rVV10 on a finer k-mesh": -0.18}, "agreement": "The slab's 3 methods with dispersion agree on the sign, and span 0.06 eV, or 33% of r²SCAN+rVV10's value. RPBE, without dispersion, has the opposite sign to r²SCAN+rVV10.", "zero_point_term_to_add_eV": {"r²SCAN+rVV10": 0.01}}, {"quantity": "reaction energy", "definition": "The energy of the products apart less that of the reactants apart. It's negative where the step releases energy. The surface after was relaxed from this path's end, and may not be in its lowest form.", "eV": {"r²SCAN+rVV10": -0.2, "CCSD(T) on a cluster": -0.11, "HSE06-D3(BJ)": -0.04, "rev-vdW-DF2": -0.17, "RPBE": -0.18, "ωB97M-V on a cluster": -0.1, "r²SCAN+rVV10 on a finer k-mesh": -0.2}, "agreement": "The slab's 3 methods with dispersion agree on the sign, and span 0.16 eV, or 80% of r²SCAN+rVV10's value. RPBE, without dispersion, has the same sign as r²SCAN+rVV10.", "zero_point_term_to_add_eV": {"r²SCAN+rVV10": -0.05}}, {"quantity": "reaction energy before anything leaves", "definition": "The energy of the path's end less that of the reactants apart.", "eV": {"r²SCAN+rVV10": -0.39, "CCSD(T) on a cluster": -0.22, "HSE06-D3(BJ)": -0.15, "rev-vdW-DF2": -0.3, "RPBE": -0.03, "ωB97M-V on a cluster": -0.21, "r²SCAN+rVV10 on a finer k-mesh": -0.39}, "agreement": "The slab's 3 methods with dispersion agree on the sign, and span 0.24 eV, or 62% of r²SCAN+rVV10's value.", "zero_point_term_to_add_eV": {"r²SCAN+rVV10": -0.03}}, {"quantity": "desorption energy of what leaves", "definition": "The energy of the products apart less that of the path's end. It includes the surface's relaxation afterwards, and no barrier to it was searched for.", "eV": {"r²SCAN+rVV10": 0.19, "CCSD(T) on a cluster": 0.11, "HSE06-D3(BJ)": 0.11, "rev-vdW-DF2": 0.13, "RPBE": -0.15, "ωB97M-V on a cluster": 0.11, "r²SCAN+rVV10 on a finer k-mesh": 0.19}, "agreement": "The slab's 3 methods with dispersion agree on the sign, and span 0.08 eV, or 42% of r²SCAN+rVV10's value. RPBE, without dispersion, has the opposite sign to r²SCAN+rVV10.", "zero_point_term_to_add_eV": {"r²SCAN+rVV10": -0.02}}], "rate_constants": {"about": "log₁₀ of rates in s⁻¹ over one saddle at one site, by harmonic transition-state theory. Each takes its method's energies, and r²SCAN+rVV10's quantum vibrations of the atoms that the zero-point terms cover, with those under 50 cm⁻¹ raised to that. The spread is that of the methods with dispersion. It isn't the whole error, since tunnelling, other paths, anharmonic motion and the other atoms' entropy are left out. None is given where a barrier is too low for the theory, or from a molecule that the method binds by under 3kT. They haven't been checked against measurements, and aren't rates of growth or etching.", "tables": [{"of": "From the gas over the saddle. It's for a free site and an ideal gas at 1 Torr, and holds while adsorbed molecules mostly desorb again. None is given where they would mostly fill the site.", "rates": [{"celsius": 25, "log10_per_second": {"r²SCAN+rVV10": -13.3, "HSE06-D3(BJ)": -18.8, "rev-vdW-DF2": -10.2, "RPBE": -15.7, "ωB97M-V on a cluster": -20.7}, "spread_in_decades": 10.5}, {"celsius": 250, "log10_per_second": {"r²SCAN+rVV10": -6.1, "HSE06-D3(BJ)": -9.2, "rev-vdW-DF2": -4.3, "RPBE": -7.4, "ωB97M-V on a cluster": -10.3}, "spread_in_decades": 6.0}, {"celsius": 600, "log10_per_second": {"r²SCAN+rVV10": -2.0, "HSE06-D3(BJ)": -3.9, "rev-vdW-DF2": -0.9, "RPBE": -2.8, "ωB97M-V on a cluster": -4.5}, "spread_in_decades": 3.6}]}, {"of": "From the path's start over the saddle. The molecule can desorb instead, so this doesn't rank gases by how readily they react.", "rates": [{"celsius": 25, "log10_per_second": {"r²SCAN+rVV10": -5.8, "HSE06-D3(BJ)": -10.3, "rev-vdW-DF2": -1.8, "RPBE": null, "ωB97M-V on a cluster": -12.0}, "spread_in_decades": 10.2}, {"celsius": 250, "log10_per_second": {"r²SCAN+rVV10": 2.2, "HSE06-D3(BJ)": null, "rev-vdW-DF2": null, "RPBE": null, "ωB97M-V on a cluster": null}}]}, {"of": "Backwards from the path's end over the saddle. The molecule can desorb instead, so this doesn't rank gases by how readily they react.", "rates": [{"celsius": 25, "log10_per_second": {"r²SCAN+rVV10": -10.6, "HSE06-D3(BJ)": -12.1, "rev-vdW-DF2": -5.8, "RPBE": null, "ωB97M-V on a cluster": -14.9}, "spread_in_decades": 9.1}, {"celsius": 250, "log10_per_second": {"r²SCAN+rVV10": -0.8, "HSE06-D3(BJ)": null, "rev-vdW-DF2": null, "RPBE": null, "ωB97M-V on a cluster": null}}]}]}, "notes": ["A separate search over sites and conformers found no product of this equation alone that lies more than 0.05 eV below this path's.", "CCSD(T) on a cluster gave no energy for the saddle. Its T₁ diagnostic of 0.038 is too large for one reference to be trusted."], "states": {"about": "All of these are r²SCAN+rVV10's, unless a key names another method. An atom's number is its place in the cell, and a bonded neighbour is any atom within about 1.3 times the sum of the covalent radii, which at a saddle can be a mere contact. Energies count from the surface before the step, with any arriving gas far away. An imaginary wavenumber is from DFT's curvature along a direction that the optimiser's model gave, so its size is a lower limit. Stiff vibrations are the harmonic ones above 1300 cm⁻¹, of the atoms around the reacting bonds alone. Bader's charges are left out where their basins were doubtful, and on a slab with covalent bonds between like atoms, where their signs can mislead. Löwdin's are on another scale, and are too positive by the electrons that their orbitals miss, as their mean shows. Atoms' moments are Hirshfeld's. A slab's gap and edges are those of the whole thin slab at its k-points, surface states and underside included, so they aren't the material's own. Those points omit Γ, so they can overstate even the slab's gap, and serve only to compare states. Where a molecule has no bound empty level, its LUMO is a state of its box. The dipole is the whole cell's, and is positive where its positive end is on top.", "in_order": [{"state": "the surface before the step", "is": "a minimum", "bonded_neighbours_Å": {"Si46": "Si45 2.32, Si43 2.32, Si37 2.33"}, "loewdin_charges_e": {"Si46": 0.08, "mean of all atoms": 0.05}, "moments_muB": {"cell": 1.0, "Si46": 0.6}, "gap_eV": {"r²SCAN+rVV10": 1.18, "HSE06-D3(BJ)": 1.57}, "band_edges_from_the_vacuum_eV": {"r²SCAN+rVV10": {"highest_filled": -6.63, "lowest_empty": -5.45}, "HSE06-D3(BJ)": {"highest_filled": -6.97, "lowest_empty": -5.4}}, "dipole_e_Å": -1.08}, {"state": "the arriving gas", "is": "a molecule of CF₄", "lengths_Å": {"F73–C72": 1.32}, "bonded_neighbours_Å": {"C72": "F74 1.32, F73 1.32, F76 1.32, F75 1.32", "F73": "C72 1.32"}, "loewdin_charges_e": {"C72": 1.2, "F73": -0.23, "mean of all atoms": 0.06}, "homo_lumo_gap_eV": {"r²SCAN+rVV10": 10.81, "HSE06-D3(BJ)": 11.9}}, {"state": "the path's start", "is": "a minimum", "energy_eV": -0.18, "lengths_Å": {"Si46–F73": 3.29, "F73–C72": 1.34}, "bonded_neighbours_Å": {"Si46": "Si37 2.32, Si45 2.33, Si43 2.33", "C72": "F76 1.32, F74 1.32, F75 1.32, F73 1.34", "F73": "C72 1.34"}, "loewdin_charges_e": {"Si46": 0.09, "C72": 1.19, "F73": -0.24, "mean of all atoms": 0.05}, "moments_muB": {"cell": 1.0, "Si46": 0.59}, "gap_eV": {"r²SCAN+rVV10": 1.2, "HSE06-D3(BJ)": 1.56}, "dipole_e_Å": -1.03}, {"state": "the saddle", "is": "a saddle", "energy_eV": 0.96, "lengths_Å": {"Si46–F73": 1.94, "F73–C72": 1.73}, "angles_deg": {"C72–F73–Si46": 168}, "imaginary_wavenumber_per_cm": 627, "stiff_vibrations_per_cm": [1349, 1357], "bonded_neighbours_Å": {"Si46": "F73 1.94, Si45 2.32, Si43 2.32, Si37 2.32", "C72": "F76 1.29, F74 1.29, F75 1.30, F73 1.73", "F73": "C72 1.73, Si46 1.94"}, "loewdin_charges_e": {"Si46": 0.34, "C72": 1.07, "F73": -0.39, "mean of all atoms": 0.05}, "moments_muB": {"cell": 1.0, "Si46": 0.3, "C72": 0.21}, "gap_eV": {"r²SCAN+rVV10": 0.4, "HSE06-D3(BJ)": 0.63}, "dipole_e_Å": -0.63}, {"state": "the path's end", "is": "a minimum", "energy_eV": -0.39, "lengths_Å": {"Si46–F73": 1.6, "F73–C72": 2.92}, "bonded_neighbours_Å": {"Si46": "F73 1.60, Si37 2.34, Si45 2.35, Si43 2.35", "C72": "F75 1.32, F74 1.32, F76 1.32", "F73": "Si46 1.60"}, "loewdin_charges_e": {"Si46": 0.73, "C72": 0.83, "F73": -0.46, "mean of all atoms": 0.05}, "moments_muB": {"cell": 1.0, "C72": 0.62, "F74": 0.11, "F76": 0.11, "F75": 0.11}, "gap_eV": {"r²SCAN+rVV10": 1.29, "HSE06-D3(BJ)": 1.73}, "dipole_e_Å": -1.24}, {"state": "the surface after the step", "is": "a minimum", "lengths_Å": {"Si46–F73": 1.6}, "bonded_neighbours_Å": {"Si46": "F73 1.60, Si37 2.34, Si45 2.34, Si43 2.35", "F73": "Si46 1.60"}, "loewdin_charges_e": {"Si46": 0.73, "F73": -0.46, "mean of all atoms": 0.05}, "gap_eV": {"r²SCAN+rVV10": 1.29, "HSE06-D3(BJ)": 1.73}, "band_edges_from_the_vacuum_eV": {"r²SCAN+rVV10": {"highest_filled": -6.8, "lowest_empty": -5.51}, "HSE06-D3(BJ)": {"highest_filled": -7.18, "lowest_empty": -5.45}}, "dipole_e_Å": -1.21}, {"state": "the leaving gas", "is": "a molecule of CF₃", "bonded_neighbours_Å": {"C72": "F74 1.32, F76 1.32, F75 1.32"}, "loewdin_charges_e": {"C72": 0.85, "mean of all atoms": 0.06}, "moments_muB": {"molecule": 1.0, "C72": 0.66, "F74": 0.11, "F75": 0.11, "F76": 0.11}, "homo_lumo_gap_eV": {"r²SCAN+rVV10": 3.85, "HSE06-D3(BJ)": 4.78}}]}, "structures": {"about": "Positions in Å of the reacting groups and the atoms that hold them, with the vacuum along +z. The minima and saddles are r²SCAN+rVV10's. The slab is periodic in its plane, so two bonded atoms may be printed a cell apart.", "the path's start": "Si37 5.77 5.55 13.77; Si43 1.93 5.55 13.78; Si45 3.85 2.22 13.78; Si46 3.85 4.44 14.48; C72 1.90 3.08 18.43; F73 2.39 3.59 17.29; F74 2.71 2.13 18.85; F75 1.83 4.04 19.33; F76 0.70 2.59 18.21", "the saddle": "Si37 5.74 5.53 13.78; Si43 1.93 5.54 13.77; Si45 3.85 2.23 13.75; Si46 3.83 4.42 14.51; C72 3.34 3.65 18.05; F73 3.65 4.18 16.43; F74 4.01 2.55 18.17; F75 3.78 4.62 18.79; F76 2.06 3.50 18.11", "the path's end": "Si37 5.77 5.55 13.76; Si43 1.92 5.55 13.78; Si45 3.84 2.22 13.78; Si46 3.85 4.44 14.52; C72 1.92 3.33 17.94; F73 3.90 4.47 16.13; F74 3.01 2.70 18.35; F75 1.91 4.58 18.34; F76 0.83 2.69 18.34"}, "run_times": ["r²SCAN+rVV10 relaxation, with the learned potential PET-MAD choosing the steps, 7 runs (71 to 76 atoms): 30 to 252 s each on 16 vCPUs (AMD EPYC, Intel Xeon, Intel Xeon Platinum 8488C).", "r²SCAN+rVV10 single point, with a search for lower electronic states, 11 runs (71 to 76 atoms): 81 to 768 s each on 16 vCPUs (AMD EPYC, Intel Xeon).", "search for the step's paths with the learned potential PET-MAD and D3(BJ) (76 atoms): 364 s on 16 vCPUs (AMD EPYC).", "starts for a second search with the learned potential PET-MAD and D3(BJ) (76 atoms): 168 s on 8 vCPUs (AMD EPYC).", "searches for saddles and their ends with a learned potential, and not DFT (76 atoms): 23 s on one shared H100.", "single points on a second search's paths with the learned potential PET-MAD and D3(BJ) (76 atoms): 41 s on 4 vCPUs (Intel Xeon).", "r²SCAN+rVV10 relaxation of a molecule in the DFT code, with the learned potential PET-MAD choosing the steps, 3 runs (4 to 5 atoms): 15 to 56 s each on 8 vCPUs (AMD EPYC).", "r²SCAN+rVV10 single point of a molecule in the DFT code, with a search for lower electronic states, 5 runs (4 to 5 atoms): 16 to 27 s each on 8 vCPUs (AMD EPYC).", "r²SCAN+rVV10 search for saddles and their ends in the DFT code, with the learned potential PET-MAD choosing the steps (76 atoms): 3,033 s on 16 vCPUs (Intel Xeon).", "search for the lowest product with the learned potential PET-MAD and D3(BJ) (76 atoms): 63 s on 16 vCPUs (AMD EPYC).", "first guesses at the step's saddles with the learned potential PET-MAD and D3(BJ) (76 atoms): 228 s on 16 vCPUs (AMD EPYC).", "relaxations with a learned potential, and not DFT (72 atoms): 13 s on one shared H100.", "checks of the proposed structures with the learned potential PET-MAD and D3(BJ) (76 atoms): 45 s on 8 vCPUs (AMD EPYC).", "rev-vdW-DF2 single point of a molecule in the DFT code, with a search for lower electronic states, 2 runs (4 to 5 atoms): 10 to 15 s each on 8 vCPUs (AMD EPYC).", "RPBE single point of a molecule in the DFT code, with a search for lower electronic states, 2 runs (4 to 5 atoms): 5 to 9 s each on 8 vCPUs (AMD EPYC).", "HSE06-D3(BJ) single point of a molecule in the DFT code, with a search for lower electronic states, 2 runs (4 to 5 atoms): 13 s each on 8 vCPUs (AMD EPYC).", "rev-vdW-DF2 single point, with a search for lower electronic states (71 atoms): 54 s on 16 vCPUs (AMD EPYC).", "RPBE single point, with a search for lower electronic states (71 atoms): 51 s on 16 vCPUs (AMD EPYC).", "HSE06-D3(BJ) single point, with a search for lower electronic states (71 atoms): 17 s on one H200.", "rev-vdW-DF2 single points on 4 structures in the DFT code, with a search for lower electronic states (76 atoms): 250 s on 16 vCPUs (AMD EPYC).", "RPBE single points on 4 structures in the DFT code, with a search for lower electronic states (76 atoms): 243 s on 16 vCPUs (AMD EPYC).", "HSE06-D3(BJ) single points on 4 structures in the DFT code, with a search for lower electronic states (76 atoms): 1,251 s on 16 vCPUs (AMD EPYC).", "r²SCAN+rVV10 single points on 4 structures in the DFT code, with a search for lower electronic states (76 atoms): 1,143 s on 16 vCPUs (AMD EPYC).", "r²SCAN+rVV10 force constants by finite differences in the DFT code, 5 runs (71 to 76 atoms): 317 to 3,569 s each on 16 vCPUs (AMD EPYC, Intel Xeon).", "r²SCAN+rVV10 force constants by finite differences in the DFT code, 2 runs (4 to 5 atoms): 65 to 135 s each on 8 vCPUs (AMD EPYC).", "single points of a molecule or a capped cluster in HSE06-D3(BJ), ωB97M-V, r²SCAN+rVV10, in a triple-zeta basis, in the DFT code, 7 runs (4 to 18 atoms): 3 to 99 s each on 8 vCPUs (AMD EPYC, Intel Xeon).", "CCSD(T) of a molecule or a capped cluster in a triple-zeta basis, with MP2 in a quadruple-zeta one, in the DFT code, 4 runs (4 to 14 atoms): 9 to 151 s each on 8 vCPUs (AMD EPYC, Intel Xeon).", "CCSD(T) of a molecule or a capped cluster in a triple-zeta basis, with MP2 in a quadruple-zeta one, in the DFT code, 3 runs (18 atoms): 148 to 369 s each on 16 vCPUs (AMD EPYC, Intel Xeon)."]}